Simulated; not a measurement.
{"formula": "Mg3V2O8", "space_group": "R-3m", "property": "Seebeck coefficient against doping and temperature", "of": {"carriers": "holes"}, "method": {"name": "Boltzmann equation at a constant relaxation time, on r²SCAN's bands with spin–orbit coupling", "program": "The DFT code and BoltzTraP2 26.3.1", "known_error": "In our only tests with gaps over 1 eV in r²SCAN, on three oxides and TiCoSb, whose gaps reach 2.2 eV, it fell short of all 14 measured coefficients, typically by a third."}, "notes": ["BoltzTraP2 interpolated the bands from 176 k-points that symmetry leaves distinct, and misses further points near the edges by about 1 meV.", "Each mass is that of one parabolic band with as many holes and the same conductivity or Seebeck coefficient.", "The values without an axis are for grains of all orientations side by side.", "While one sign of carrier conducts, the coefficient depends on how the relaxation time changes with energy, and not on its length. The second set of values has scattering in proportion to the density of states, which in doped crystals missed measurements by more, nearly always falling short, and sometimes had the wrong sign.", "Doping only moves the Fermi level in the static crystal's bands, which is crude at 10²¹ per cm³. Phonon drag and polarons are left out, and whether the crystal can be so doped or so heated isn't calculated.", "The remaining notes are on the crystal's structure and ground state.", "In our tests on thirteen oxides of pentavalent V, the gap in r²SCAN was from 13% narrower than the measured one to 30% wider, and more often wider."], "caution": "Some of these results are doubtful; see the notes after them.", "structure": {"cell": {"a": 5.992, "c": 13.728}, "sites": [["Mg", "9d", 0.5, 0, 0.5], ["V", "6c", 0, 0, 0.3759], ["O", "6c", 0, 0, 0.2445], ["O", "18h", 0.154, 0.846, 0.5824]], "relaxed_in": "r²SCAN", "starting_structure": "a calculated one from the Materials Project"}, "values": {"net_doping_per_cm3": [1e+18, 1e+19, 1e+20, 1e+21], "seebeck_coefficient_microvolt_per_K": {"300 K": [766, 568, 370, 174], "600 K": [824, 625, 427, 229], "900 K": [854, 656, 458, 259]}, "seebeck_coefficient_with_scattering_by_density_of_states_microvolt_per_K": {"300 K": [748, 549, 353, 168], "600 K": [834, 636, 438, 244], "900 K": [861, 662, 464, 265]}, "seebeck_coefficient_by_axis_microvolt_per_K": {"a": {"300 K": [787, 588, 390, 194], "600 K": [844, 645, 447, 248], "900 K": [870, 672, 473, 274]}, "c": {"300 K": [757, 558, 360, 164], "600 K": [811, 613, 415, 216], "900 K": [843, 644, 446, 248]}}, "conductivity_over_relaxation_time_1e18_per_ohm_m_s": {"300 K": [0.0085, 0.085, 0.84, 7.9], "600 K": [0.0071, 0.071, 0.71, 6.8], "900 K": [0.0064, 0.064, 0.63, 6.2]}, "conductivity_over_relaxation_time_by_axis_1e18_per_ohm_m_s": {"a": {"300 K": [0.0041, 0.041, 0.41, 4.1], "600 K": [0.0041, 0.041, 0.41, 4.1], "900 K": [0.004, 0.04, 0.4, 4.0]}, "c": {"300 K": [0.017, 0.17, 1.7, 16], "600 K": [0.013, 0.13, 1.3, 12], "900 K": [0.011, 0.11, 1.1, 11]}}, "fermi_level_below_the_valence_band_top_eV": {"300 K": [-0.17, -0.11, -0.05, 0.02], "600 K": [-0.39, -0.28, -0.16, -0.03], "900 K": [-0.63, -0.45, -0.27, -0.08]}, "conductivity_mass_in_electron_masses": {"300 K": [3.3, 3.3, 3.3, 3.6], "600 K": [4.0, 4.0, 4.0, 4.1], "900 K": [4.4, 4.4, 4.4, 4.6]}, "seebeck_mass_in_electron_masses": {"300 K": [8.3, 8.3, 8.2, 7.7], "600 K": [6.4, 6.4, 6.4, 6.1], "900 K": [5.4, 5.4, 5.4, 5.2]}, "highest_power_factor_over_relaxation_time_1e10_W_per_m_K2_s": {"300 K": 24, "600 K": 36, "900 K": 41}, "doping_at_that_power_factor_per_cm3": {"300 K": 1e+21, "600 K": 1e+21, "900 K": 1e+21}, "seebeck_coefficient_at_that_power_factor_microvolt_per_K": {"300 K": 178, "600 K": 229, "900 K": 259}, "gap_of_these_bands_eV": 3.72}, "ground_state": {"method": "r²SCAN", "program": "dft", "energy_above_hull_meV_per_atom": 19, "magnetic_order": "none"}, "notes_on_the_results": {"notes": ["The bands have a gap of 3.72 eV, against a gap of 3.72 eV without spin–orbit coupling.", "Within 0.3 eV of their top, the valence bands have maxima at Γ (one valley) and at Γ (one valley, shared by 2 bands, 0.21 eV lower).", "The highest power factor is sought among the dopings of 10¹⁷ to 10²¹ per cm³ that give the coefficient the carriers' own sign, and leave the Fermi level within 0.5 eV of the gap. At 600 and 900 K it is still rising at one of those limits.", "The remaining notes are on the crystal's structure and ground state.", "The crystal lies 19 meV per atom above another structure of this formula, one from the Materials Project in space group Cmce."]}, "run_times": {"this_property": ["r²SCAN+SOC single point with band energies, 2 runs (13 atoms, 4×4×4 k-mesh): 10 s (bands at 44 k-points) and 24 s (bands at 168 k-points) on 16 vCPUs (AMD EPYC).", "BoltzTraP2, band interpolation and Boltzmann transport (13 atoms, 15 bands, 176 irreducible k-points): 6 s on 4 vCPUs (AMD EPYC).", "BoltzTraP2, band interpolation and search for valleys (13 atoms, 15 bands, 176 irreducible k-points): 3 s on 4 vCPUs (AMD EPYC).", "Together these used 9.7 vCPU-minutes."]}}